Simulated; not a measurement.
{"material": "amorphous SiO₂/largely crystalline HfO₂ with an oxide layer of 75% Li and 25% Ga", "family": "dipole layers between amorphous silica and largely crystalline hafnia", "design": {"dopant": "Li", "codopant": "Ga", "share": 25}, "added_cations_1e14_per_cm2": {"Ga": 1.81, "Li": 5.44}, "method": "Learned potentials made this structure. NEP89 quenched the two films, and PET-MAD relaxed them, and then, with every mass set to 25 u, melted the middle of the stack at 5000 K, held it at 3200 K for 4.5 ps, cooled it to 1400 K in 9 ps and then to 100 K, and relaxed it. r²SCAN at 500 eV (PAW, Γ point, dipole correction) then relaxed it for up to 12 steps, towards 0.12 eV/Å. Atoms tagged 0 stayed where the potentials put them, and those tagged 2 moved as one body. The undoped stacks' and crystalline oxides' values were calculated beforehand in the DFT code, with the same PAW files. A threshold shift is the vacuum step of a blank, which is the same stack with a layer of HfO₂, less this stack's.", "check_against_measurements": "This method missed its check: for six elements, differences between mean shifts were 0.32 V off, where 0.25 was allowed and predicting no change gives 0.44. That supports a large change's direction, and not its size. The other quantities are unchecked. No measured shift was compared for Ga. No measured shift was compared for Li.", "limits": "There is no silicon channel, gate metal or fixed charge, and the layer was put at the interface by hand. The potentials have no explicit long-range electrostatics. PET-MAD's energies favour large dipoles more than r²SCAN's do, so it probably exaggerates differences between layers. The slab's free faces can set its gap. The melt's height is fixed by an assumed volume for each oxide, which the added thickness mostly repeats.", "note": "This is one small glass. Its step scatters from glass to glass by 0.6 to 1.2 V, depending on the layer, so only the mean of many is a prediction. A state's shares are as the DFT code divides it among the atoms, and another division would give other shares.", "zero_of_the_shifts": "The blank only adds HfO₂ to HfO₂, which should shift nothing, yet its vacuum step lies 0.26 ± 0.05 V from that of the stack with no layer, for an unknown cause. So the zero of these shifts is unsure by about that much, and those from the blank were mostly more negative than the measured ones.", "threshold_shift_of_all_cells_V": {"mean": -0.715, "standard_error": 0.075, "cells": 126, "mean_from_the_stack_with_no_layer": -0.449}, "r2SCAN": {"vacuum_step_hafnia_less_silica_eV": -1.037, "slab_gap_eV": 4.09, "highest_filled_state_shares": {"O": 0.95, "Si": 0.01, "Hf": 0.02, "Ga": 0.0, "Li": 0.01}, "lowest_empty_state_shares": {"O": 0.44, "Si": 0.0, "Hf": 0.5, "Ga": 0.01, "Li": 0.05}, "threshold_shift_V": -0.82, "largest_force_left_eV_per_angstrom": 0.858, "dopants": {"Ga": {"effective_coordination_number": 4.42, "oxygen_bond_angstrom": 1.901, "share_of_its_oxygens_on_Si": 0.5, "share_of_its_oxygens_on_Hf": 0.62}, "Li": {"effective_coordination_number": 3.01, "oxygen_bond_angstrom": 2.025, "share_of_its_oxygens_on_Si": 0.55, "share_of_its_oxygens_on_Hf": 0.75}}, "Si_O_Si_bridges": 41, "oxygens_on_one_Si": 14, "O_O_bonds": 0}, "structure_from_the_learned_potentials": {"cell_angstrom": [10.5, 10.5, 28.0], "elements": "O O Si O Si O O O O O Si Si O O O O O O O Si O O Si O O O O O Si O O O O Si O Si O Si O O Si O O O Si O O O Si O Si Si Si Si Si O O O O O O O O O Si Si Si Si O Si O Si Hf O O O Hf Hf O O O O O O Hf Hf O O O O O O O O O O O O O O O Hf Hf O O Hf Hf O O Hf Hf O O O Hf O O Hf Hf Hf O Hf O O O O O Hf O O Hf Hf O Hf O O O O Hf Hf O O Hf Hf Ga O Ga O O Li Li O Li Li Li O O Li", "tags": "00010011011110000011101100110101000001010110010010111111110011111000000011221221212122212111122122222211211112222122112211212112221121111212111211111111111111", "positions_angstrom": [[3.497, 2.172, 6.358], [4.709, 10.22, 8.685], [0.591, 2.062, 8.72], [7.596, 2.71, 9.533], [2.102, 1.363, 6.368], [1.678, 7.81, 5.26], [0.742, 2.103, 10.319], [2.838, 3.281, 11.185], [9.574, 1.588, 8.376], [8.508, 0.539, 10.622], [6.775, 4.066, 9.876], [10.408, 5.995, 12.23], [5.422, 3.593, 10.621], [1.025, 2.388, 5.702], [9.637, 4.157, 6.451], [4.038, 8.484, 5.912], [7.383, 0.137, 8.327], [5.687, 0.768, 6.518], [5.316, 7.314, 10.631], [4.105, 4.288, 11.183], [10.116, 6.21, 10.57], [10.448, 8.305, 8.993], [4.536, 0.991, 9.665], [7.233, 5.33, 10.834], [1.365, 6.654, 7.64], [8.922, 6.267, 8.071], [7.959, 7.703, 9.983], [2.43, 7.751, 9.906], [2.509, 8.99, 6.018], [9.423, 9.999, 12.752], [2.26, 10.498, 5.493], [3.006, 0.945, 10.097], [4.19, 7.248, 8.288], [8.236, 1.189, 9.195], [9.948, 6.637, 5.725], [6.011, 10.142, 7.659], [7.526, 5.428, 6.031], [3.925, 7.015, 9.834], [5.747, 3.474, 6.432], [1.973, 1.022, 12.49], [4.978, 2.168, 6.972], [9.481, 4.815, 12.792], [9.724, 3.225, 14.924], [4.911, 2.234, 8.615], [9.001, 5.64, 6.579], [7.246, 7.424, 12.486], [5.216, 6.1, 6.392], [1.629, 1.094, 7.916], [8.807, 3.522, 13.599], [0.963, 3.523, 8.079], [6.911, 7.293, 16.396], [9.356, 7.117, 9.404], [5.478, 0.524, 12.647], [2.125, 1.806, 11.124], [6.901, 6.95, 10.99], [3.549, 5.458, 10.16], [4.407, 4.867, 12.63], [7.297, 3.904, 13.877], [6.573, 4.87, 8.485], [2.074, 9.091, 7.57], [4.864, 9.603, 13.081], [5.393, 0.829, 11.02], [10.342, 0.714, 17.1], [4.707, 1.718, 13.493], [8.554, 0.739, 12.24], [6.244, 4.941, 6.878], [4.938, 7.596, 6.92], [1.471, 7.997, 8.566], [6.199, 8.6, 7.192], [1.042, 6.544, 6.041], [1.518, 5.007, 5.758], [0.704, 3.779, 6.477], [8.707, 9.995, 17.21], [4.613, 0.626, 19.004], [6.348, 6.568, 20.925], [9.848, 4.045, 20.735], [6.478, 4.742, 18.574], [8.097, 5.452, 21.217], [8.093, 9.332, 22.671], [8.515, 9.624, 15.329], [6.347, 4.043, 20.733], [8.126, 5.716, 19.196], [2.847, 6.567, 20.926], [1.855, 1.31, 15.421], [4.596, 5.453, 21.217], [1.096, 0.205, 21.203], [8.1, 6.893, 22.737], [2.149, 3.551, 17.35], [9.846, 1.324, 20.917], [2.239, 3.37, 14.024], [7.803, 8.042, 17.591], [7.768, 7.041, 15.053], [7.653, 3.124, 18.385], [4.594, 9.333, 22.675], [4.597, 6.892, 22.74], [1.287, 5.353, 15.239], [6.344, 9.296, 20.721], [4.595, 4.079, 22.686], [9.847, 6.57, 20.915], [4.595, 1.637, 22.732], [9.847, 9.299, 20.719], [6.348, 8.042, 22.308], [2.902, 5.404, 13.882], [2.511, 9.357, 18.015], [2.847, 9.293, 20.721], [8.583, 8.458, 13.724], [9.548, 7.108, 18.69], [8.094, 0.433, 19.09], [1.006, 8.553, 15.295], [1.096, 5.453, 21.216], [9.847, 8.04, 22.302], [1.098, 4.079, 22.688], [1.096, 1.636, 22.734], [5.06, 3.223, 18.003], [2.847, 8.042, 22.308], [2.846, 1.32, 20.916], [1.491, 5.656, 12.282], [6.45, 1.543, 18.598], [9.847, 2.786, 22.315], [6.346, 2.786, 22.313], [3.222, 7.363, 14.03], [1.398, 10.089, 16.483], [8.095, 4.079, 22.689], [4.813, 8.21, 18.642], [2.845, 4.043, 20.732], [4.499, 5.529, 19.086], [3.561, 9.892, 15.748], [4.595, 0.204, 21.201], [1.092, 6.892, 22.737], [6.346, 1.32, 20.919], [0.99, 6.892, 16.438], [1.044, 3.24, 15.613], [8.096, 1.637, 22.736], [4.724, 9.697, 17.42], [2.857, 6.6, 17.19], [9.912, 5.992, 17.161], [1.052, 6.741, 19.124], [1.095, 9.332, 22.674], [3.742, 4.691, 17.227], [8.096, 0.206, 21.202], [10.327, 8.671, 17.594], [5.621, 8.277, 15.966], [2.988, 7.602, 18.975], [2.846, 2.786, 22.311], [2.917, 1.632, 13.925], [6.486, 0.277, 17.087], [4.346, 8.685, 14.557], [4.173, 4.724, 15.338], [7.072, 0.504, 12.915], [1.594, 5.08, 10.39], [3.428, 2.333, 18.999], [6.329, 5.87, 16.965], [5.497, 3.588, 14.001], [1.429, 8.223, 13.477], [9.33, 2.794, 19.173], [9.026, 2.235, 12.6], [10.163, 7.353, 13.088], [7.234, 5.756, 13.744]]}, "structure_after_r2SCAN": {"cell_angstrom": [10.5, 10.5, 28.0], "elements": "O O Si O Si O O O O O Si Si O O O O O O O Si O O Si O O O O O Si O O O O Si O Si O Si O O Si O O O Si O O O Si O Si Si Si Si Si O O O O O O O O O Si Si Si Si O Si O Si Hf O O O Hf Hf O O O O O O Hf Hf O O O O O O O O O O O O O O O Hf Hf O O Hf Hf O O Hf Hf O O O Hf O O Hf Hf Hf O Hf O O O O O Hf O O Hf Hf O Hf O O O O Hf Hf O O Hf Hf Ga O Ga O O Li Li O Li Li Li O O Li", "tags": "00010011011110000011101100110101000001010110010010111111110011111000000011221221212122212111122122222211211112222122112211212112221121111212111211111111111111", "positions_angstrom": [[3.497, 2.172, 6.358], [4.709, 10.22, 8.685], [0.591, 2.062, 8.72], [7.586, 2.709, 9.574], [2.102, 1.363, 6.368], [1.678, 7.81, 5.26], [0.748, 2.089, 10.318], [2.786, 3.318, 11.212], [9.574, 1.588, 8.376], [8.526, 0.497, 10.594], [6.758, 4.08, 9.888], [10.243, 5.982, 12.257], [5.388, 3.634, 10.65], [1.025, 2.388, 5.702], [9.637, 4.157, 6.451], [4.038, 8.484, 5.912], [7.383, 0.137, 8.327], [5.687, 0.768, 6.518], [5.276, 7.312, 10.634], [4.054, 4.327, 11.192], [9.989, 6.34, 10.63], [10.448, 8.305, 8.993], [4.545, 0.997, 9.656], [7.206, 5.374, 10.806], [1.365, 6.654, 7.64], [8.922, 6.267, 8.071], [7.873, 7.759, 9.891], [2.426, 7.781, 9.903], [2.509, 8.99, 6.018], [9.485, 10.01, 12.721], [2.26, 10.498, 5.493], [3.036, 0.978, 10.146], [4.19, 7.248, 8.288], [8.236, 1.189, 9.195], [9.948, 6.637, 5.725], [6.011, 10.142, 7.659], [7.526, 5.428, 6.031], [3.9, 7.024, 9.828], [5.747, 3.474, 6.432], [1.922, 1.028, 12.517], [4.978, 2.168, 6.972], [9.367, 4.671, 12.553], [9.371, 3.37, 14.829], [4.911, 2.234, 8.615], [9.001, 5.64, 6.579], [7.23, 7.503, 12.428], [5.216, 6.1, 6.392], [1.629, 1.094, 7.916], [8.53, 3.586, 13.471], [0.963, 3.523, 8.079], [6.323, 7.847, 16.313], [9.301, 7.169, 9.387], [5.382, 0.373, 12.543], [2.119, 1.819, 11.167], [6.874, 6.99, 10.957], [3.5, 5.47, 10.15], [4.282, 4.916, 12.664], [7.057, 4.112, 13.715], [6.573, 4.87, 8.485], [2.074, 9.091, 7.57], [4.567, 9.5, 12.816], [5.478, 0.818, 10.954], [9.651, 1.404, 16.958], [4.68, 1.609, 13.353], [8.456, 0.639, 12.202], [6.244, 4.941, 6.878], [4.938, 7.596, 6.92], [1.471, 7.997, 8.566], [6.199, 8.6, 7.192], [1.042, 6.544, 6.041], [1.518, 5.007, 5.758], [0.704, 3.779, 6.477], [7.95, 10.662, 17.11], [3.941, 1.217, 18.782], [5.692, 7.354, 20.794], [9.192, 4.831, 20.604], [5.899, 5.378, 18.47], [7.442, 6.238, 21.086], [7.438, 10.117, 22.54], [8.135, 10.06, 15.255], [5.692, 4.829, 20.602], [7.545, 6.403, 19.024], [2.192, 7.353, 20.796], [1.178, 1.296, 15.192], [3.941, 6.239, 21.086], [0.44, 0.991, 21.072], [7.445, 7.678, 22.606], [1.624, 3.697, 17.317], [9.191, 2.11, 20.786], [2.315, 3.284, 14.245], [7.181, 8.668, 17.443], [7.232, 7.466, 15.029], [6.992, 3.767, 18.21], [3.939, 10.118, 22.544], [3.942, 7.678, 22.609], [0.922, 5.211, 14.952], [5.689, 10.082, 20.591], [3.94, 4.864, 22.555], [9.192, 7.356, 20.784], [3.94, 2.423, 22.601], [9.192, 10.084, 20.589], [5.692, 8.828, 22.177], [2.679, 5.367, 13.847], [1.933, 9.841, 17.616], [2.192, 10.079, 20.59], [8.348, 8.687, 13.788], [9.079, 7.684, 18.45], [7.428, 1.17, 18.97], [0.207, 8.972, 15.059], [0.441, 6.239, 21.085], [9.192, 8.826, 22.171], [0.442, 4.865, 22.557], [0.441, 2.422, 22.603], [4.378, 3.851, 18.102], [2.192, 8.828, 22.177], [2.191, 2.105, 20.785], [1.325, 5.63, 12.235], [5.755, 2.182, 18.448], [9.192, 3.572, 22.184], [5.691, 3.571, 22.183], [2.556, 7.51, 14.101], [0.42, 10.412, 16.448], [7.44, 4.864, 22.559], [4.159, 8.838, 18.42], [2.19, 4.829, 20.601], [3.732, 6.282, 18.917], [3.226, 10.388, 15.23], [3.94, 0.989, 21.07], [0.437, 7.677, 22.606], [5.691, 2.106, 20.788], [0.504, 7.054, 15.58], [0.666, 3.181, 15.558], [7.441, 2.422, 22.605], [4.053, 10.277, 17.187], [2.001, 6.99, 16.981], [9.545, 6.731, 16.79], [0.458, 7.222, 19.087], [0.44, 10.117, 22.543], [3.008, 5.134, 17.239], [7.441, 0.992, 21.071], [9.566, 9.504, 17.736], [5.039, 8.763, 15.821], [2.361, 8.046, 18.703], [2.191, 3.571, 22.18], [2.844, 1.429, 14.074], [5.841, 0.9, 16.922], [3.828, 8.857, 14.35], [3.791, 5.205, 15.488], [7.004, 0.025, 12.798], [1.518, 4.988, 10.41], [2.712, 2.774, 18.756], [5.749, 6.445, 16.872], [5.404, 3.4, 13.684], [0.851, 8.838, 13.188], [8.709, 3.41, 19.014], [8.607, 2.171, 12.617], [9.941, 7.202, 13.354], [6.849, 5.937, 13.874]]}, "run_times": ["melt and quench of 2 cells with the learned potential PET-MAD, 64 runs (158 atoms): 2,067 to 6,569 s each on 4 vCPUs (AMD EPYC, Intel Xeon).", "r²SCAN relaxation, 126 runs (158 atoms): 96 to 869 s each on 16 vCPUs (AMD EPYC, Intel Xeon).", "HSE06 single point, 4 runs (158 atoms): 362 to 880 s each on 16 vCPUs (AMD EPYC, Intel Xeon)."]}